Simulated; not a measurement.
{"material": "amorphous Zn₅₀Mg₂₉Ge₁₆Sn₅ oxide", "family": "amorphous oxide semiconductors", "design": {"base": "Zn", "second": "Mg", "second_percent": 29, "third": "Ge", "third_percent": 16, "fourth": "Sn", "fourth_percent": 5}, "nominal_atomic_percent": {"Ge": 7.24, "Mg": 13.12, "O": 54.75, "Sn": 2.26, "Zn": 22.62}, "method": "One cell of this glass, which learned potentials quenched from the melt and DFT then relaxed. One cell's values scatter about the glass's. Springs kept the hot anions from pairing. So fast a quench leaves more disorder than a real glass has, and the composition may really crystallise or unmix. VASP then calculated the cells in r²SCAN+rVV10 at one k-point, without spin. A cell counts as relaxed if no force is over 0.15 eV/Å. A learned potential proposes how the ions follow a strain or a field, and directions in which it slides are pinned. That can leave one cell's modulus a fifth too high. The moduli are Voigt's averages, an upper bound. Neighbours are counted within 1.32 times the cation's usual distance to its three nearest anions, and their means are over the cations. The mean bond length averages each kind of bond's median. The formation energy is from the elements' crystals and molecules, whose runs had their own cutoff and k-meshes, with no correction. The electrons' responses are plain r²SCAN's. The spectrum is of independent electrons on a finer mesh, with the empty bands raised by HSE06's shift. Tauc's line is fitted where α is 30,000 to 200,000 per cm, and no gap is given where it ends well below the cells' lowest transitions. The index is at 633 nm, from ε∞ in a finite field, with that spectrum's dispersion.", "check_against_measurements": {"summary": "Against measurements on dense films and bulk glasses of oxides and oxynitrides, this method's mean error, and its root-mean-square error in a change, were: density 1% low and 5% (45 cases); Young's modulus 18% low and 21% (29 cases); index 1% high and 3% (34 cases); dielectric constant κ 3% low and 37% (76 cases); Tauc gap 13% low and 23% (31 cases, and 1 with no value). Over amorphous materials of all sorts, they were 1% high and 2% for 50 bond lengths, and 1% high and 13% for 53 coordination numbers. No formation energy or thermal conductivity was compared.", "properties": {"density": {"bar": "met", "least_change_taken_as_resolved": "12%"}, "Young's modulus": {"bar": "missed, with an error in a change of 21% (23% among films), against a bar of 11% and 64% for predicting no change", "least_change_taken_as_resolved": "26%"}, "refractive index": {"bar": "missed, with an error in a change of 4.1% among films, against a bar of 3.5% and 19% for predicting no change", "least_change_taken_as_resolved": "7%"}, "dielectric constant κ": {"bar": "missed, with an error in a change of 37% (45% among films), against a bar of 15% and 90% for predicting no change", "least_change_taken_as_resolved": "57%"}, "mean bond length": {"bar": "missed, with an error in a change of 2.7% among films, against a bar of 2% and 22% for predicting no change", "least_change_taken_as_resolved": "4%"}, "mean coordination number": {"bar": "missed, with an error in a change of 13% (15% among films), against a bar of 10% and 69% for predicting no change", "least_change_taken_as_resolved": "17%"}}}, "atoms_in_the_cell": {"Ge": 7, "Mg": 13, "O": 53, "Sn": 2, "Zn": 22}, "density_g_per_cm3": 4.58, "youngs_modulus_gpa": 90.959, "mean_coordination": 4.386, "mean_bond_length_angstrom": 1.969, "formation_energy_ev_per_atom": -1.963, "static_dielectric_constant": 10.286, "refractive_index": 1.858, "bulk_modulus_gpa": 82.012, "shear_modulus_gpa": 34.581, "electronic_dielectric_constant": 3.326, "hse06_gap_between_levels_at_gamma_ev": 2.676, "failures": [], "structure_from_the_learned_potential": {"cubic_cell_side_angstrom": 10.693, "positions_angstrom": {"Ge": [[2.216, 6.205, 4.135], [10.361, 1.93, 0.306], [7.09, 8.616, 1.897], [6.305, 3.478, 7.185], [10.019, 2.864, 4.576], [2.588, 3.052, 4.024], [6.564, 8.856, 9.421]], "Mg": [[9.095, 6.819, 0.711], [4.715, 2.546, 1.222], [0.942, 0.057, 8.979], [1.409, 7.144, 1.422], [10.304, 5.988, 6.043], [5.499, 5.744, 4.594], [9.688, 9.809, 0.695], [3.839, 10.23, 0.467], [7.01, 1.248, 1.342], [3.451, 3.879, 6.865], [6.966, 2.948, 3.854], [8.683, 0.64, 9.125], [1.939, 4.082, 1.24]], "O": [[6.952, 10.365, 8.651], [7.649, 8.691, 0.17], [0.052, 4.825, 7.738], [8.763, 2.072, 3.634], [0.5, 0.501, 0.96], [2.192, 2.478, 7.504], [9.351, 7.226, 7.259], [8.729, 1.184, 0.342], [10.573, 1.756, 9.204], [7.068, 4.766, 8.116], [4.944, 2.641, 8.002], [3.938, 6.838, 4.025], [3.309, 3.147, 10.57], [2.85, 0.015, 9.437], [5.85, 1.729, 2.887], [6.573, 3.15, 0.722], [5.111, 5.67, 0.415], [1.549, 5.49, 2.702], [6.968, 7.465, 8.508], [5.37, 8.689, 2.076], [1.677, 7.784, 8.495], [9.705, 4.546, 4.757], [1.718, 7.95, 3.477], [2.767, 4.494, 4.982], [4.284, 9.75, 4.672], [5.224, 4.738, 6.317], [10.03, 1.993, 6.151], [7.737, 7.047, 2.228], [10.349, 8.125, 1.519], [4.882, 8.816, 9.944], [6.903, 2.608, 5.782], [6.554, 7.222, 5.544], [2.962, 8.368, 1.128], [3.129, 0.014, 2.444], [3.223, 3.118, 2.452], [1.252, 10.351, 7.04], [1.445, 6.569, 5.675], [3.413, 1.829, 5.015], [7.905, 10.115, 2.312], [9.409, 7.276, 4.602], [7.603, 2.188, 8.351], [8.122, 5.341, 10.637], [0.131, 3.44, 0.884], [0.921, 2.381, 3.862], [10.209, 6.744, 9.801], [9.955, 9.845, 9.392], [4.332, 7.91, 7.279], [5.322, 0.824, 0.254], [6.778, 4.835, 3.424], [2.055, 5.725, 0.101], [10.651, 10.284, 3.909], [2.985, 5.294, 8.193], [8.53, 10.224, 5.801]], "Sn": [[3.507, 8.762, 3.083], [1.141, 5.845, 9.066]], "Zn": [[3.867, 4.884, 9.932], [10.527, 10.45, 5.859], [4.554, 0.76, 3.764], [8.502, 6.14, 8.777], [5.846, 6.392, 7.379], [0.294, 2.942, 7.694], [8.312, 5.931, 3.846], [3.117, 1.962, 9.145], [8.726, 0.117, 3.884], [7.533, 3.688, 9.843], [10.365, 8.27, 8.483], [8.096, 1.308, 6.538], [2.389, 0.931, 6.327], [6.701, 5.048, 1.347], [5.873, 1.298, 9.185], [2.726, 6.95, 6.972], [1.247, 0.467, 2.74], [5.193, 8.518, 5.676], [4.463, 7.354, 0.556], [3.323, 8.985, 8.619], [8.258, 8.172, 5.98], [10.467, 8.346, 3.448]]}}, "structure_relaxed_by_dft": {"cubic_cell_side_angstrom": 10.668, "positions_angstrom": {"Ge": [[2.202, 6.194, 4.132], [10.327, 1.927, 0.307], [7.075, 8.583, 1.903], [6.295, 3.462, 7.161], [9.994, 2.855, 4.559], [2.586, 3.052, 4.02], [6.549, 8.833, 9.398]], "Mg": [[9.08, 6.803, 0.707], [4.701, 2.53, 1.22], [0.941, 0.066, 8.951], [1.397, 7.133, 1.417], [10.268, 5.977, 6.033], [5.485, 5.737, 4.583], [9.65, 9.79, 0.676], [3.805, 10.205, 0.458], [6.991, 1.228, 1.34], [3.442, 3.866, 6.848], [6.953, 2.942, 3.835], [8.662, 0.646, 9.093], [1.937, 4.075, 1.239]], "O": [[6.936, 10.341, 8.616], [7.636, 8.686, 0.176], [0.04, 4.825, 7.727], [8.743, 2.071, 3.601], [0.507, 0.493, 0.944], [2.177, 2.472, 7.478], [9.323, 7.207, 7.245], [8.7, 1.152, 0.343], [10.528, 1.759, 9.175], [7.074, 4.758, 8.081], [4.924, 2.625, 7.979], [3.927, 6.828, 4.026], [3.291, 3.137, 10.556], [2.845, 0.021, 9.402], [5.841, 1.728, 2.872], [6.551, 3.125, 0.707], [5.114, 5.653, 0.416], [1.53, 5.473, 2.697], [6.949, 7.425, 8.509], [5.355, 8.633, 2.093], [1.682, 7.768, 8.467], [9.665, 4.538, 4.754], [1.711, 7.936, 3.47], [2.747, 4.494, 4.983], [4.259, 9.74, 4.679], [5.206, 4.72, 6.295], [10.002, 1.97, 6.131], [7.731, 7.01, 2.215], [10.314, 8.12, 1.512], [4.87, 8.795, 9.934], [6.883, 2.591, 5.748], [6.542, 7.199, 5.522], [2.95, 8.356, 1.126], [3.128, 0.028, 2.435], [3.235, 3.132, 2.449], [1.259, 10.31, 7.025], [1.428, 6.56, 5.674], [3.415, 1.834, 5.012], [7.867, 10.092, 2.322], [9.392, 7.26, 4.593], [7.579, 2.183, 8.314], [8.132, 5.31, 10.621], [0.121, 3.438, 0.9], [0.922, 2.379, 3.839], [10.199, 6.741, 9.787], [9.927, 9.833, 9.354], [4.338, 7.89, 7.27], [5.304, 0.804, 0.264], [6.753, 4.819, 3.415], [2.063, 5.715, 0.111], [10.63, 10.276, 3.906], [2.985, 5.275, 8.174], [8.502, 10.19, 5.787]], "Sn": [[3.497, 8.751, 3.08], [1.151, 5.839, 9.047]], "Zn": [[3.869, 4.871, 9.91], [10.503, 10.44, 5.852], [4.557, 0.763, 3.766], [8.504, 6.112, 8.755], [5.831, 6.367, 7.368], [0.28, 2.944, 7.669], [8.29, 5.915, 3.841], [3.109, 1.969, 9.116], [8.706, 0.118, 3.87], [7.512, 3.683, 9.812], [10.349, 8.259, 8.449], [8.048, 1.28, 6.514], [2.395, 0.92, 6.315], [6.7, 5.023, 1.353], [5.854, 1.29, 9.172], [2.736, 6.936, 6.944], [1.248, 0.481, 2.728], [5.189, 8.505, 5.662], [4.444, 7.327, 0.56], [3.324, 8.964, 8.599], [8.236, 8.157, 5.967], [10.442, 8.341, 3.446]]}}, "run_times": ["melt and quench on the learned potential PET-MAD-S 1.6 (with VASP's single points, to correct its pressure), 6 runs (97 to 102 atoms): 1,972 to 5,043 s each on 16 vCPUs (AMD EPYC, Intel Xeon).", "r²SCAN+rVV10 relaxation in VASP, 6 runs (97 to 102 atoms): 547 to 1,089 s each on 16 vCPUs (AMD EPYC, Intel Xeon).", "r²SCAN response to a field in VASP, 4 runs (97 to 102 atoms): 1,109 to 3,006 s each on 16 vCPUs (AMD EPYC, Intel Xeon).", "r²SCAN+rVV10 force constants in VASP, 4 runs (97 to 102 atoms): 1,483 to 1,886 s each on 16 vCPUs (AMD EPYC, Intel Xeon).", "r²SCAN+rVV10 elastic constants in VASP, 6 runs (97 to 102 atoms): 2,051 to 2,689 s each on 16 vCPUs (AMD EPYC, Intel Xeon).", "HSE06 levels in VASP, 4 runs (97 to 102 atoms): 201 to 311 s each on 16 vCPUs (AMD EPYC, Intel Xeon).", "r²SCAN optical spectrum in VASP, 4 runs (97 to 102 atoms): 1,730 to 2,908 s each on 16 vCPUs (AMD EPYC)."]}